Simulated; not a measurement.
{"formula": "BeS", "space_group": "F-43m", "property": "barrier to an ion's migration", "of": {"ion": "S", "charge": -2, "mechanism": "vacancy", "path": "the easiest"}, "method": {"name": "r²SCAN in a supercell, on paths from nudged elastic bands in the learned potential PET-MAD", "program": "The DFT code, with UPET 0.3.1 and ASE 3.30 for the paths", "known_error": "For doubly charged ions in crystals without moments we have compared only four barriers with measurements, which plain r²SCAN missed by 0.1 to 0.3 eV, three of them too low."}, "notes": ["The barrier is the least energy, above the lowest form of one isolated vacancy, at which the hops that were found join into an endless path. The energy to make the vacancy, its binding to other defects, and zero-point motion are left out.", "The supercell has 54 atoms and repeats every 10.3 Å, with the crystal's lattice held. The vacancy is made by removing S²⁻, against a uniform background charge, so no polaron goes with it.", "The potential's own values and the size corrections come from structures that the learned potential PET-MAD relaxed and DFT didn't. The potential was trained on r²SCAN, and has no notion of charge.", "Each energy has its own size correction, for the strain between the defect and its periodic copies, which the potential finds in a cell of 324 atoms. By a sum over point charges, the charge's interaction with its copies makes the barrier too high by about 0.9 eV divided by the static permittivity, which wasn't calculated.", "Fixed settings of the search for hops, unless a run says otherwise: BFGS relaxes the defect's forms to 0.015 eV/Å or for 150 steps, whichever comes first. A band starts with 5 to 9 images between its ends, and has springs of 1 eV/Å² and the improved tangent. FIRE moves it to 0.3 eV/Å or for 25 steps, and then, with its top image climbing and looser limits for the others, to 0.04 eV/Å or for 80 steps. A band that passes a resting place is split there. A top image that hasn't settled is then moved on its own, by BFGS. A hop is given up if its ends relax to other places, if over 0.12 eV/Å is left on its top image, or if an atom jumps over 2.2 Å between images. In a larger cell BFGS relaxes each form and saddle to 0.01 eV/Å or for 110 steps, with a saddle kept from moving along its band. Any band still running 120 minutes into the search is stopped, and so is any relaxation at 180 minutes.", "Fixed settings of DFT's correction of a hop: it takes up to 10 quasi-Newton steps, which start from the potential's force constants and move no atom over 0.2 Å. They end once the next is predicted to change the energy by under 0.02 eV, or 0.06 after the last that is allowed, and that change is added. A saddle whose first forces reach 0.15 eV/Å (rms) is also tested by a step off it, if any step is left.", "The remaining notes are on the crystal's structure and ground state.", "The gap in r²SCAN is typically 20 to 30% too narrow, by our tests."], "caution": "Some of these results are doubtful; see the notes after them.", "structure": {"cell": {"a": 4.869}, "sites": [["Be", "4a", 0, 0, 0], ["S", "4c", 0.25, 0.25, 0.25]], "relaxed_in": "r²SCAN", "starting_structure": "a measured one from the Crystallography Open Database"}, "values": {"barrier_eV": 2.43, "path_crosses_the_crystal": "in all three directions", "hops_calculated_in_DFT": [{"between": "two S sites", "length_Å": 3.44, "direction": "along ⟨110⟩", "saddle_above_the_lowest_form_eV": 2.43}], "neighbours_of_the_moving_ion": {"at_the_limiting_saddle": "1 Be at 1.95 Å", "nearest_other_atom_there": "Be at 2.56 Å", "nearest_Be_there_had_they_not_moved": "1.52 Å", "nearest_Be_when_it_is_on_its_lattice_site": "4 at 2.11 Å"}, "size_correction_in_the_barrier_eV": -0.07, "by_the_learned_potential_alone": {"barrier_eV": 2.29, "energies_along_the_limiting_hop_without_size_correction_eV": [0.47, 0.51, 0.59, 0.17, 0.0, 0.83, 1.77, 2.36, 1.81, 0.86, 0.0, 0.17, 0.59, 0.51, 0.47], "limiting_hop_bows_by_Å": 0.3}}, "ground_state": {"method": "r²SCAN", "program": "dft", "energy_above_hull_meV_per_atom": 0, "magnetic_order": "none"}, "notes_on_the_results": {"notes": ["For the vacancy, DFT's energy is that of a structure which the potential relaxed and DFT didn't, since DFT's forces on it were already small.", "In the potential, and before any correction for the cell's size, the limiting hop has a resting place on the way, 2.36 eV below the saddle.", "On the potential's vacancy and saddle, r²SCAN found forces of 0.10 eV/Å (rms). Relaxing the saddle in r²SCAN moved atoms by up to 0.06 Å. That took 1 step for the saddle.", "In the potential the limiting hop starts and ends above the vacancy's lowest form, with the atoms round it relaxed differently. DFT started the vacancy only from the potential's lowest form, which needn't be the lowest in DFT.", "In the supercell the potential has 2.36 eV for the saddle that limits its own easiest path, and on the same structures, with no atom moved, a second potential, PET-OMat, has 2.21 eV.", "The search follows a limited number of forms and hops, and can miss a lower path. Of 2 candidate hops, 1 was followed to a saddle."]}, "run_times": {"this_property": ["The learned potential PET-MAD, relaxations and nudged elastic bands for a vacancy's hops (53 atoms, at least 1 path, minima and saddles relaxed again with 323 atoms): 3.5 min on 16 vCPUs (AMD EPYC).", "The learned potential PET-MAD, finite-difference Hessian to precondition DFT's steps, 2 runs (53 atoms): 30 to 37 s each on 4 vCPUs (AMD EPYC).", "r²SCAN single point, 3 runs (53 atoms, 1 k-point, charged cell): 8 to 12 s each on 4 vCPUs (Intel Xeon), summing to 30 s.", "Together these used 62 vCPU-minutes."]}}